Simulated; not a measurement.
{"formula": "SrY4Au5", "space_group": "P4/mmm", "property": "Bader charges", "method": {"name": "r²SCAN, with Bader's analysis of the density", "program": "our DFT code", "known_error": "In our tests on over 100 crystals, our DFT code's and VASP's mean charges of an element differed by 0.01 e in the median, and by about 0.3 e at most, in perchlorates, where our DFT code's match a calculation with all the electrons."}, "notes": ["Sites are numbered by element in the order of the structure's list, and are given only where an element's atoms differ by 0.05 e or more.", "A Bader charge is not an oxidation state: in a salt it's usually smaller, and in an alloy it also counts how the atoms share the space.", "Our own script averages the atoms' charges, and gives any maximum of the density on a bond between two like atoms of a non-metal or metalloid to those atoms.", "Electrons between the atoms, as in an electride, count as an atom's unless the density has a maximum there.", "The values leave out spin–orbit coupling."], "structure": {"cell": {"a": 3.623, "c": 18.208}, "sites": [["Sr", "1a", 0, 0, 0], ["Y", "2g", 0, 0, 0.2069], ["Y", "2g", 0, 0, 0.403], ["Au", "1d", 0.5, 0.5, 0.5], ["Au", "2h", 0.5, 0.5, 0.1201], ["Au", "2h", 0.5, 0.5, 0.3048]], "relaxed_in": "r²SCAN", "starting_structure": "a calculated one from the Alexandria database"}, "values": {"mean_charges_e": {"Sr": 1.33, "Y": 1.74, "Au": -1.66}, "charges_of_unlike_sites_e": {"Au1": -1.74, "Au2": -1.58, "Au3": -1.7}, "mean_basin_volumes_Å3": {"Sr": 19.7, "Y": 15.6, "Au": 31.4}}, "ground_state": {"method": "r²SCAN", "program": "our DFT code", "energy_above_hull_meV_per_atom": 45, "magnetic_order": "none"}, "run_times": {"this_property": ["Our DFT code, r²SCAN single point with Bader charges (10 atoms, 392 k-points): 28 s on 4 vCPUs (AMD EPYC)."]}}